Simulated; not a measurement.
{"formula": "Li2WO3(TeO3)", "space_group": "P2_1/c", "property": "relaxed structure and ground state", "method": {"name": "AM05", "program": "VASP 6.6.1", "in_general": "The crystal is relaxed with density functional theory in VASP, a plane-wave PAW code, using AM05, a GGA functional, with spin. DFT starts from a learned potential's guess (PET-MAD or PET-OMat) where that lies near the starting structure, and from the starting structure too where the guess goes far. A few collinear magnetic orders are tried wherever a moment survives, and the relaxation keeps the starting symmetry unless such an order lowers it. All this is at 0 K, for perfectly ordered crystals, without zero-point energy, spin–orbit coupling, a Hubbard U or long-range dispersion forces. VASP gives the energies, forces and stresses, and our own optimiser moves the atoms and the cell, with the stress corrected for the finite cutoff."}, "structure": {"cell": {"a": 5.374, "b": 13.072, "c": 8.555, "beta": 125.14}, "sites": [["Li", "4e", 0.0483, 0.0652, 0.2418], ["Li", "4e", 0.2664, 0.146, 0.0245], ["W", "4e", 0.4764, 0.0964, 0.7578], ["Te", "4e", 0.1794, 0.7043, 0.9283], ["O", "4e", 0.1435, 0.0605, 0.7511], ["O", "4e", 0.1887, 0.695, 0.703], ["O", "4e", 0.2282, 0.2495, 0.696], ["O", "4e", 0.311, 0.0186, 0.1605], ["O", "4e", 0.3277, 0.0971, 0.5115], ["O", "4e", 0.3277, 0.6554, 0.4654]], "relaxed_in": "AM05", "starting_structure": "a measured one from the Crystallography Open Database", "before_relaxation": {"space_group": "P2_1/c", "cell": {"a": 5.395, "b": 12.944, "c": 8.527, "beta": 124.87}, "sites": [["Li", "4e", 0.043, 0.068, 0.2361], ["Li", "4e", 0.265, 0.146, 0.0212], ["W", "4e", 0.4721, 0.0929, 0.7549], ["Te", "4e", 0.1828, 0.7042, 0.9321], ["O", "4e", 0.1566, 0.0557, 0.7604], ["O", "4e", 0.1961, 0.6929, 0.7114], ["O", "4e", 0.2197, 0.2482, 0.6932], ["O", "4e", 0.3086, 0.0201, 0.1636], ["O", "4e", 0.3123, 0.0929, 0.5081], ["O", "4e", 0.331, 0.6574, 0.4691]]}}, "values": {"volume_Å3_per_atom": 12.29, "density_g_per_cm3": 5.69, "band_gap_eV": 3.45, "least_direct_gap_eV": 3.48, "magnetic_order": "none"}, "measured": ["Measured at 293 K: a = 5.395 Å, b = 12.944 Å, c = 8.527 Å and β = 124.87° (Nguyen and Halasyamani, Inorganic Chemistry, 2012; COD 4330276). The relaxed volume is 0.6% larger. In the measured cell, the relaxed fractional coordinates put every atom within 0.10 Å of its measured place."], "notes_on_the_results": {"notes": ["Relaxed Li₂WO₃(TeO₃): space group P2_1/c, 40 atoms in the primitive cell, 12.29 Å³ per atom, 5.69 g/cm³", "Neighbours: Li1 has 5 O (4 at 1.94 to 2.12 and 1 at 2.72 Å) [1 more O at 3.02 Å]. Li2 has 5 O at 1.97 to 2.32 Å. W has 6 O (3 at 1.77 to 1.82 and 3 at 2.08 to 2.29 Å) [WO₆ octahedron, uneven bonds, angles 76 to 103°]. Te has 4 O (3 at 1.90 to 1.96 and 1 at 2.42 Å) [TeO₃ trigonal pyramid]. O1 has 1 W at 1.82 Å, 2 Li at 1.96 and 2.32 Å and 1 Te at 2.42 Å. O2 has 1 Te at 1.96 Å, 1 W at 2.08 Å and 1 Li at 2.17 Å. O3 has 1 Te at 1.90 Å, 2 Li at 2.10 and 2.72 Å and 1 W at 2.29 Å. O4 has 1 W at 1.77 Å and 2 Li at 1.97 and 1.99 Å. O5 has 1 W at 1.77 Å and 1 Li at 1.94 Å. O6 has 1 Te at 1.95 Å, 1 W at 2.11 Å and 2 Li at 2.12 and 2.14 Å. The shortest Li–Li distance is 2.91 Å and Li–W 3.14 Å.", "Elemental O couldn't be calculated in AM05, so there is no formation energy.", "Magnetism: no moments survive from a start with parallel spins.", "Band gap (AM05): 3.45 eV, indirect, from Γ to a point near k = (0.02, 0.06, −0.3). At their nearest, the two edges' k-points lie 0.25 Å⁻¹ apart. The least direct gap is 3.48 eV, at Γ. Here k is in the reciprocal axes of the conventional cell."]}, "run_times": {"this_calculation": ["The learned potential PET-MAD, first guess at the structure, which DFT may not use (40 atoms): 13 s on 4 vCPUs (Intel Xeon).", "VASP, AM05 single point, 2 runs (40 atoms): 9.3 min (48 k-points) and 52 min (12 k-points, spin-polarised, light settings) on 32 vCPUs (AMD EPYC).", "The learned potential PET-OMat, finite-difference Hessian to precondition DFT's relaxation (40 atoms): 19 s on 4 vCPUs (Intel Xeon).", "VASP, AM05 relaxation (40 atoms, 12 k-points, 7 steps): 27 min on 32 vCPUs (AMD EPYC).", "VASP, AM05 single point with band energies (40 atoms, 20 k-points, bands at 103 k-points): 18 min on 32 vCPUs (AMD EPYC).", "Together these used 57 vCPU-hours."]}}